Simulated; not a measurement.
{"formula": "CoCu", "space_group": "R-3m", "property": "magnetic ground state among collinear orders", "method": {"name": "r²SCAN", "program": "dft", "known_error": "On metals of V to Ni other than oxides and halides in our tests, it told rightly whether a magnet has a net moment or is an antiferromagnet in 82 of 96, made strong magnets' net moments 14% too large on average, and gave moments to 13 of 22 that have no magnetic order. Its competing phases and elements may have used any of our builds. Put on one zero, their energies agreed within 0.13 meV per atom in nine of ten, but about one magnetic run in fifty ended in another state."}, "notes": ["The moments are spins alone, and a site's is that within a sphere whose radius is about 0.4 of its atom's shortest bond.", "r²SCAN puts the magnetic metals Cr, Fe and Co too low in energy beside many of their compounds, so one that has been made can seem unstable, most of all where that element is among its competing phases.", "Plain r²SCAN's moments in the antiferromagnetic metals that we tested were about right where the measured ones are large, but 1 to 2 μB too high where those are about 2 μB or less. Plain r²SCAN also gives moments, small or large, to many metals that have no magnetic order."], "caution": "Some of these results are doubtful; see the notes after them.", "structure": {"cell": {"a": 2.491, "c": 24.732}, "sites": [["Co", "6c", 0, 0, 0.1275], ["Cu", "6c", 0, 0, 0.3756]], "relaxed_in": "r²SCAN", "starting_structure": "a calculated one from the Open Quantum Materials Database"}, "values": {"magnetic_order": "antiferromagnetic", "kind_of_order_is_decided_in_this_method": false, "net_moment_μB_per_formula_unit": 0.0, "site_moments_μB": {"Co": [1.9, -1.9]}, "list_of_orders": [{"order": "the ground state's order (spins opposed in none of the Co–Co pairs at 2.41 Å, none at 3.47 Å and all at 6.30 Å)", "energy_meV_per_magnetic_atom": -5.6}, {"order": "parallel spins", "energy_meV_per_magnetic_atom": 0}, {"order": "spins opposed in 1/6 of the Co–Co pairs at 2.41 Å, half at 3.47 Å and half at 6.30 Å", "energy_meV_per_magnetic_atom": 171}, {"order": "spins opposed in all of the Co–Co pairs at 2.41 Å, all at 3.47 Å and all at 6.30 Å", "energy_meV_per_magnetic_atom": 206}]}, "ground_state": {"method": "r²SCAN", "program": "dft", "energy_above_hull_meV_per_atom": 70}, "notes_on_the_results": {"notes": ["By their coarse meshes of k-points, the list's energies can be several meV off.", "Another structure of this formula, one from OQMD in space group P3m1, lies 28 meV per atom below the crystal.", "The magnetic order is undecided, since the lowest states are too close to rank with confidence. One of them has a net moment of 1.8 μB per formula unit, and the values are for another. Spins are parallel out to 6.07 Å, and opposed in all of the Co–Co pairs at 6.30 Å and in none at 6.56 Å. The spins form (001) layers 1.9 to 6.3 Å apart, two up and two down.", "This is the lowest state found from 12 collinear starts. The list's distances and energies, per Co, are from rougher runs with fewer k-points, on the structure relaxed from parallel spins. With the full k-points, and relaxed only where that promised a gain, this state lies 3.3 meV per Co below parallel spins. Relaxing this order promised next to no gain, so its structure is the one to which the parallel start relaxed. The list leaves out further states, from +217 up."]}}